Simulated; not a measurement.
{"property": "XPS core-level shifts at a defect", "host": "α-Al₂O₃", "formula": "Al2O3", "space_group": "R-3c", "defect": "C on a site of Al next to N on a site of O", "symbol": "C_Al–N_O(0)", "charge": 0, "series": ["Core-level shifts of C in α-Al₂O₃", "Core-level shifts of N in α-Al₂O₃", "Core-level shifts of the host's atoms around a guest on a site of Al next to N on a site of O in α-Al₂O₃"], "method": "Every value is calculated by DFT, and not measured, in the plane-wave PAW program VASP 6.6.1. The cell has 190 sites, on a lattice from r²SCAN in our DFT code, with one mean-value k-point, a cutoff of 410 eV and the PAW files Al_GW, C, N and O. The start is the lowest state of this charge in an earlier search of many sites, shapes and spins, in r²SCAN and HSE06. Its relaxation is in the meta-GGA r²SCAN, as a closed shell. That state's bonds, charges and core levels are used to choose at most three atoms, within 5.5 Å of the defect. On that structure, r²SCAN, the screened hybrid HSE06 and the GGA PBEsol give each one's binding energy as the difference of two total energies (ΔSCF), without and with a whole core hole. Its electron leaves the cell, the valence electrons relax, and the atoms and the other core electrons are held. The hole has no spin, and there is no spin–orbit coupling. Such an energy holds a constant of the PAW file, so only its shift is given, from a reference in the same supercell. Our own code aligns each cell with the perfect one by its far atoms' core levels, and takes out the potential of a charged defect's images, as Kumagai and Oba's point charges (Phys. Rev. B 89, 195205) in the crystal's calculated static permittivity. Bader charges are from critic2, with the smooth valence density summed in the whole density's basins, so they can differ from all-electron ones. The warm-ups start from neutral atoms' density, which in a charged cell draws a harmless warning from VASP's mixer (BRMIX).", "definitions": "A positive shift is to a higher binding energy. It's that between two peaks of one sample, with one Fermi level, in the limit of few defects. A defect that moves the Fermi level also moves all the peaks together, which isn't counted. A charged defect's own potential is counted, with no screening by free carriers or by a nearby defect of the other sign. The initial-state part is from the Kohn–Sham core level in the ground state, and the screening part is the rest, which is negative where the electrons screen the hole better than at the reference. The final state is the one that an SCF with a closed shell reached, and there are no satellites, widths or intensities. Few atoms lie beside a dilute defect, so a shift doesn't show that its peak could be seen. A small v is a vacancy.", "lab_check": "This method missed its lab check, whose mark was a mean miss of 25%. On 36 shifts of a host's atom with one or two known bonds changed, r²SCAN's mean miss was 0.63 eV, or 56% of the measured shifts' mean size (59% in HSE06 and 52% in PBEsol). Of the 34 that were measured at 0.3 eV or more, it gave 33 the right sign and 1 almost no shift, but it gave the smaller shift of Si–H in silicon the wrong sign. All are lines of O, C, Si, Ge or As, so no metal's line was checked, and none was measured at a lone defect in a bulk crystal. They are of the same bond at a surface, at an interface or in a film, where its strain, screening and charge differ. Our shift was too large in 13 of the 14 where our defect was charged (mostly O–H), and too small in 15 of the 22 where it was neutral. On 6 shifts between two forms of a guest, mostly in heavily doped or implanted samples, r²SCAN's mean miss was 2.55 eV (89%), with every sign right. Most of that miss is from two shifts in SiO₂ between forms of opposite charge, which it made about 2.5 times too large.", "known_error": "In our tests in r²SCAN, a cell about twice as large moved 35 shifts at 16 charged defects by a mean 0.02 eV (1.5% of their mean size) and at most 0.08, and 12 shifts at 6 neutral ones by a mean 0.04 eV (6%) and at most 0.15, at a deep defect in silicon. A cutoff of 600 eV with harder PAW files for the light elements moved 20 shifts by a mean 0.01 eV (0.7%). Like atoms' core levels in the perfect cells differ by up to 0.04 eV, and mostly by under 0.01, so a shift of under 0.1 eV means little. Searching 61 defects again, with three times the random moves, found a lower state at 7 of their 183 stable charges (4%).", "lines": [{"line": "C 1s", "atom": "C1", "which": "the defect's own C", "neighbours_in_r²SCAN": "1 N at 1.29 Å and 2 O at 1.36 to 1.37 Å", "Bader_charge_in_r²SCAN_e": 1.98, "against": "the line of C_Al(+1) in the same crystal", "note": "With the hole in the reference the lowest empty level lies only 0.16 eV in r²SCAN and 0.14 eV in PBEsol above the highest filled one, at this k-point. So some charge may have fallen towards that hole, or another final state may lie close by, and this shift is less sure.", "shift_eV": {"r²SCAN": -2.21, "HSE06": -2.35, "PBEsol": -2.03}, "agreement_between_methods": "The three methods agree on the sign. They span 0.32 eV, or 15% of their mean size.", "parts_in_r²SCAN_eV": {"initial_state": -2.06, "screening": -0.15}, "alignment_and_images_included_in_r²SCAN_eV": -0.33, "reference_sites_in_r²SCAN": [{"neighbours": "3 O at 1.30 Å", "Bader_charge_e": 2.31}]}, {"line": "N 1s", "atom": "N2", "which": "the defect's own N", "neighbours_in_r²SCAN": "1 C at 1.29 Å and 3 Al at 1.94 to 2.14 Å", "Bader_charge_in_r²SCAN_e": -1.75, "against": "the line of N_O(-1) in the same crystal", "shift_eV": {"r²SCAN": 3.46, "HSE06": 3.4, "PBEsol": 3.26}, "agreement_between_methods": "The three methods agree on the sign. They span 0.20 eV, or 6% of their mean size.", "parts_in_r²SCAN_eV": {"initial_state": 3.5, "screening": -0.04}, "alignment_and_images_included_in_r²SCAN_eV": 0.31, "reference_sites_in_r²SCAN": [{"neighbours": "4 Al at 1.82 to 1.89 Å", "Bader_charge_e": -2.32}]}, {"line": "O 1s", "atom": "O3", "which": "the O whose bonds the defect changes most, or one of several such, which is on or near a site of its own, 1.4 Å from the nearest part of the defect", "neighbours_in_r²SCAN": "1 C at 1.36 Å and 2 Al at 1.97 to 2.21 Å", "Bader_charge_in_r²SCAN_e": -1.4, "against": "the line of O in the perfect crystal", "shift_eV": {"r²SCAN": 1.71, "HSE06": 1.73, "PBEsol": 1.63}, "agreement_between_methods": "The three methods agree on the sign. They span 0.10 eV, or 6% of their mean size.", "parts_in_r²SCAN_eV": {"initial_state": 1.97, "screening": -0.26}, "alignment_and_images_included_in_r²SCAN_eV": -0.04, "reference_sites_in_r²SCAN": [{"neighbours": "4 Al at 1.86 to 1.97 Å", "Bader_charge_e": -1.67}]}], "structure_in_r²SCAN": {"shape": "One C lies 0.88 Å from a 6-fold site of Al, with 1 N at 1.29 Å and 2 O at 1.36 to 1.37 Å. One N lies on a 4-fold site of O, with 1 C at 1.29 Å, 3 Al at 1.94 to 2.14 Å and 2 O at 2.34 Å. Those two atoms are 1.29 Å apart.", "largest_force_eV_per_Å": 0.03, "triplet_above_the_closed_shell_at_this_structure_and_k_point_eV": 4.4, "nearest_and_most_shifted_atoms": {"columns": "atom, x, y and z (Å from the defect's middle), Bader charge (e), and initial-state shift (eV; Al 2p, C 1s, N 1s and O 1s) from its own site in the perfect crystal, or for one of the defect's own atoms from its reference", "rows": ["C1 0.307 -0.569 -0.014 +1.98 -2.06", "N2 -0.306 0.569 0.015 -1.75 +3.50", "O3 -0.348 -1.766 0.016 -1.40 +1.97", "O4 1.670 -0.675 0.002 -1.40 +1.99", "Al5 -2.075 0.698 0.800 +2.50 -0.03", "Al6 0.346 2.113 1.288 +2.50 +0.09", "Al7 0.387 2.004 -1.417 +2.51 -0.18", "O8 1.808 2.112 -0.042 -1.68 +0.01", "O9 -1.344 -0.567 2.173 -1.67 +0.06", "O10 1.259 0.753 2.170 -1.68 +0.09", "O11 -1.314 1.964 2.104 -1.67 +0.11", "O12 -0.388 3.294 -0.041 -1.68 +0.09", "O13 1.106 0.700 -2.357 -1.64 -1.35", "O14 1.088 -2.128 2.153 -1.67 +0.21", "O15 -1.227 -0.664 -2.353 -1.64 -1.27", "O16 -2.778 -0.782 -0.048 -1.68 +0.14", "O17 1.112 -1.984 -2.341 -1.64 -1.23", "Al18 0.331 -0.644 -3.374 +2.52 -0.84", "Al19 -2.055 0.720 -3.088 +2.51 -0.50", "Al20 2.708 0.740 -3.096 +2.51 -0.54"]}, "references": {"C_Al(+1)": "One C lies 0.86 Å from a 6-fold site of Al, with 3 O at 1.30 Å.", "N_O(-1)": "One N lies on a 4-fold site of O, with 4 Al at 1.82 to 1.89 Å."}, "primitive_cell_Å": ["-4.7596 0.0000 0.0000", "2.3798 -4.1219 0.0000", "-2.3798 1.3740 4.3321"], "supercell_matrix": [[-2, -3, -1], [0, 2, -1], [3, 0, -1]], "nearest_image_Å": 12.7}, "run_times": ["r²SCAN relaxation in VASP, with core levels and a triplet's single point, 3 runs (190 atoms): 639 to 747 s each on 16 vCPUs (AMD EPYC).", "r²SCAN relaxation of the perfect cell in VASP, with core levels and Bader charges (190 atoms): 284 s on 16 vCPUs (AMD EPYC).", "r²SCAN single point in VASP, and its Bader charges in critic2, 4 runs (190 atoms): 181 to 443 s each on 16 vCPUs (AMD EPYC).", "r²SCAN single points without a core hole and with each, in VASP, from a semilocal warm-up, 4 runs (190 atoms): 305 to 570 s each on 16 vCPUs (AMD EPYC).", "HSE06 single point without a core hole, in VASP, from a semilocal warm-up, 4 runs (190 atoms): 871 to 1,161 s each on 16 vCPUs (AMD EPYC, Intel Xeon).", "HSE06 single point with a core hole, in VASP, from a semilocal warm-up, 6 runs (190 atoms): 860 to 2,007 s each on 16 vCPUs (AMD EPYC, Intel Xeon).", "PBEsol single points without a core hole and with each, in VASP, from a semilocal warm-up, 4 runs (190 atoms): 150 to 361 s each on 16 vCPUs (AMD EPYC).", "PBEsol single point without a core hole, in VASP, from a semilocal warm-up (190 atoms): 63 s on 16 vCPUs (Intel Xeon)."]}